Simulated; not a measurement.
{"formula": "AgZn2GaSe4", "space_group": "I-42m", "property": "point defect", "of": {"defect": "Ag on Zn's site"}, "method": {"name": "r²SCAN supercell at one k-point, searched from several starting structures in PBEsol, corrected for its size, and set against HSE06's band edges", "program": "VASP 6.6.1, with our DFT code for the band edges and the permittivity, and pydefect 0.10.1 for the correction", "known_error": "This sort of defect wasn't checked systematically, but donors' levels deeper than 0.1 eV were 0.4 eV from measured ones on average, and anion vacancies' 0.6 eV; formation energies were 0.5 eV off for Schottky and Frenkel pairs, nearly all in halides, and a like calculation of neutral oxygen vacancies was 0.8 eV off."}, "notes": ["Charges from +3 to −3 were calculated, in a supercell of 48 atoms whose images lie 10.8 Å apart. There, at one mean-value k-point, away from Γ, VASP relaxed 20 defect structures with PBEsol, and then, with r²SCAN, the best at each charge that the defect held. A relaxation stops, often at its first step in the second functional, once it is predicted to gain under 4 meV more in the first or 8 meV in the second, and that gain is counted. One that runs out of steps may have up to 50 meV left. The size correction (after Kumagai and Oba) uses a static permittivity of 10.0 to 10.1 by axis.", "Where Ag has a partly filled d or f shell, its levels are less sure, since r²SCAN misplaces such a shell.", "Only the nearest neighbours are listed, so longer bonds may be left out.", "The remaining notes are on the crystal's structure and ground state.", "r²SCAN puts Cu's and Ag's filled d levels too high, so such a compound's gap is typically 0.6 to 1.1 eV too narrow, and can close."], "caution": "Some of these results are doubtful; see the notes after them.", "structure": {"cell": {"a": 5.823, "c": 11.212}, "sites": [["Ag", "2a", 0, 0, 0], ["Zn", "4d", 0, 0.5, 0.25], ["Ga", "2b", 0, 0, 0.5], ["Se", "8i", 0.2346, 0.2346, 0.3707]], "relaxed_in": "r²SCAN", "starting_structure": "a calculated one from the Materials Project"}, "values": {"host_band_gap_eV": 1.84, "stable_charges": null, "transition_levels": [{"charges": "0/-1", "above_valence_band_eV": null, "below_conduction_band_eV": null}], "formation_energy_with_fermi_level_at_valence_band_top_eV": {"0": null, "-1": 1.12}, "formation_energy_with_fermi_level_in_mid_gap_eV": 0.2, "growth_for_these_energies": {"favours_the_defect": "most", "chemical_potentials_from_elements_at_0_K_eV": {"Ag": -0.2, "Zn": -1.67}, "in_equilibrium_with": ["the phases into which the crystal would decompose, in its place", "solid ZnSe from the Materials Project", "solid AgGaSe₂ from the Materials Project", "solid AgSe₂ (structure by analogy)", "solid Ag₉GaSe₆ from the Materials Project"]}, "opposite_growth": {"chemical_potentials_from_elements_at_0_K_eV": {"Ag": 0.0, "Zn": -1.07}, "in_equilibrium_with": ["the phases into which the crystal would decompose, in its place", "elemental Ag", "solid AgGaSe₂ from the Materials Project", "solid ZnGa₂Se₄ from the Materials Project"], "adds_to_formation_energy_eV": 0.4}, "unpaired_electrons": {"0": 1, "-1": 0}}, "ground_state": {"method": "r²SCAN", "program": "our DFT code", "energy_above_hull_meV_per_atom": 9, "magnetic_order": "none"}, "notes_on_the_results": {"notes": ["Aligned by the mean electrostatic potential, HSE06's valence-band top lies 0.36 eV below r²SCAN's, and its conduction-band bottom 0.22 eV above r²SCAN's, whose gap is 1.25 eV with the supercell's settings. Unless it is said below, a deep level stays put while those edges move, so its depth changes by that edge's shift.", "It isn't known whether the defect can turn positive.", "At a charge of −1, it has 4 Se at 2.62 Å, where Zn had 4 Se at 2.47 Å. At a charge of 0, with one unpaired electron and 62% of the atoms' spin on two Ag and five Se, it has 4 Se at 2.60 Å, where Zn had 4 Se at 2.47 Å.", "These energies put the crystal 9 meV per atom above its competing phases of other formulas, which is within the functional's error, so it is taken as level with them, which narrows the chemical potentials' range or fixes them.", "The following capture's numbers are only for information, and aren't settled, since the energy of one of its two charges isn't. At a charge of 0 the defect can capture an electron from the conduction-band bottom, which frees 1.20 eV. The atoms then move, by 1.2 amu^½ Å in mass-weighted distance, and give 0.11 eV to phonons, so the emission peaks at 1.09 eV. Of that relaxation, 0.07 eV is the correction for the cell's size, mostly for the ions' polarisation beyond it. The motion and its forces are only those within the cell. They relax too little within the cell for the phonons' energy to be told from noise, but by a classical estimate the band is 0.18 eV wide at half its height at 300 K. As it came, that energy is 24 meV, for a Huang–Rhys factor of 4.4, which is only for information. The two states' parabolas cross 2.7 eV up, which is the classical barrier to capture without light. Any error in HSE06's gap passes into these energies. This isn't the light of a transition within Ag's own d or f shells, which wasn't calculated. With so little relaxation the barrier can't be told from noise either. In our tests in GaN, this method's emission peaks were 0.15 to 0.9 eV too low.", "This method gives each carrier all of its band edge's move from r²SCAN to HSE06, or none of it, though a carrier may really take a part. Carriers that several atoms near the defect share are given none, which may leave the calculated state too low at a charge of +2, +1 and 0. Carriers in a wide orbital are given all of it, which raises the calculated state by 1.4 eV at a charge of +3, 0.7 eV at +2 and 0.4 eV at +1, and may be too much. So the energy at a charge of +3, +2, +1 or 0 turns on that, and isn't settled. That leaves the list of stable charges and the level (0/−1) unsettled.", "These further numbers aren't settled. At a charge of 0 the search for a trapped hole found one that is bound by 0.61 eV, but only 19% of it lies on its leading atom. The distortion that traps the hole costs 0.12 eV, so that its light would peak at 1.11 eV.", "These numbers aren't settled, and are only for information. The charges that came out stable are 0 and −1. With the Fermi level at the valence-band top, the formation energy came out at 2.10 eV at a charge of +3, 1.03 eV at +2, 0.60 eV at +1 and 0.48 eV at 0. Counted from the valence-band top, the runs put the level (0/−1) at 0.64 eV.", "With the Fermi level less than 0.72 eV below the conduction-band bottom its energy is below zero, so it would form until it had pushed the Fermi level back.", "The remaining notes are on the crystal's structure and ground state.", "Learned potentials relaxed some other structures of this formula and put them higher, and DFT didn't calculate them, so one may still be lower."]}, "run_times": {"this_property": ["Our DFT code, r²SCAN single point (8 atoms, 75 k-points): 5 s on 4 vCPUs (Intel Xeon 6975P-C).", "Our DFT code, HSE06 single point (8 atoms, 75 k-points): 35 s on 16 vCPUs (AMD EPYC).", "Our DFT code, r²SCAN single point with band energies (8 atoms, 5×5×5 k-mesh, bands at 4 k-points): 9 s on 4 vCPUs (AMD EPYC).", "Our DFT code, r²SCAN DFPT Γ-point phonons, permittivity and Born charges with their ground state (8 atoms, 147 k-points, 8×8×8 k-mesh for the density and further k-points of its own for the field's response): 74 s on 16 vCPUs (AMD EPYC).", "pydefect, finite-size charge corrections, 29 runs: 2 to 3 s each on 4 vCPUs, summing to 61 s.", "Its runs, timed or not, include those on the perfect crystal, and any on an element, but not those behind its hull of competing phases."]}}